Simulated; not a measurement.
{"material": "Pb(111) on W-ended W₂B(001) (CuAl₂ structure)", "family": "metal films on borides", "design": {"metal": "Pb(111)", "substrate": "W2B(001):W"}, "interface": "Pb(111) on W-ended W₂B(001) (CuAl₂ structure)", "metal_structure": "fcc", "model": "A clean film on a clean face, at 0 K. It is strained to a common cell with at least six of its atoms to a layer, and never to a smaller one or a multiple of that, even where the two lattices match, so it usually meets the face at many different sites. The work of adhesion is the work to part them, or twice the metal's surface energy if that is less. The contact angle follows from it by the Young–Dupré equation.", "method": "r²SCAN+rVV10 with PAW at 450 eV, in the DFT code. The learned potential PET-MAD searched for the face's reconstruction and the film's placing, and DFT relaxed the lowest that it found, with the ceramic's lower half held and the film's outer layers rigid. There is no dipole correction. Each material's crystal and surface energy, and an insulator's band edges, were calculated once beforehand, and aren't among this design's timed runs.", "check_against_measurements": {"summary": "The work of adhesion was compared with published wetting, mostly read at second hand (Samsonov 1973, Passerone 2006 and 2007, and others). Nearly all is of liquid drops, whose works were divided by 0.78, the median ratio of the liquids' measured tensions to the calculated surface energies. On 18 pairs, changes were 1.21 J/m² off, against 1.36 for predicting none. All 18 were calculated to wet fully, though 13 were measured at over 90°, perhaps on oxidised faces. Each value is then twice the metal's surface energy, whatever the substrate. With one disputed pair, Cu on TiB₂, the method is no better than predicting no change. The height is unchecked. Those pairs are all on TiB₂, ZrB₂ and HfB₂, so the other borides are unchecked, as are films of Sb, Bi and compounds.", "properties": {"work of adhesion": {"bar": "missed, with an error in a change of 1.21 J/m² where at most 0.45 was allowed, and 55% of signs right where 80% were needed", "least_change_taken_as_resolved": "1.3 J/m²"}}}, "warnings": ["This face's ending names its highest atoms, or an ionic crystal's highest cation, which needn't make up its whole outer plane.", "To fit the cell, the film is strained by over 7% in one direction, far more than a thick film would hold. The work to part is that strained film's, while the metal's surface energy, which sets the contact angle and caps the work of adhesion, is the unstrained one."], "work_of_adhesion_J_per_m2": 0.93, "work_to_part_J_per_m2": 2.44, "work_to_part_before_sides_relax_J_per_m2": 2.9, "work_to_part_by_PET_MAD_J_per_m2": 2.29, "given_back_as_sides_relax_J_per_m2": {"film": 0.35, "ceramic": 0.11}, "contact_angle_degrees": 0, "metal_surface_energy_J_per_m2": 0.47, "ceramic_surface_energy_mean_of_both_faces_J_per_m2": 3.58, "first_layer_above_highest_ceramic_atom_angstrom": 2.37, "first_layer_to_nearest_ceramic_atom": {"Pb–W": {"least_angstrom": 2.83, "mean_angstrom": 2.87, "film_atoms": 6, "film_atoms_near_the_least": 6, "near_means_within_angstrom": 0.35}, "Pb–B": {"least_angstrom": 3.42, "mean_angstrom": 3.79, "film_atoms": 6, "film_atoms_near_the_least": 4, "near_means_within_angstrom": 0.35}}, "in_the_top_angstrom_of_a_cell_of_the_bare_face": "4 W and 1 B", "area_angstrom2": 61.6, "film_principal_strains": [0.0564, -0.0851], "angle_as_laid_between_film_shortest_in_plane_bond_and_face_shortest_repeat_degrees": 0.0, "k_mesh": [5, 3, 1], "crystals": ["W₂B is indexed in I4/mcm, with a = 5.551 Å, c = 4.748 Å, as DFT relaxed it. It started from the Crystallography Open Database's entry 1511333, which PET-MAD relaxed first."], "structure_relaxed_by_PET_MAD": {"cell_angstrom": [[5.551, 0.0, 0.0], [0.0, 11.102, 0.0], [0.0, 0.0, 30.448]], "elements": ["W", "W", "W", "W", "W", "W", "W", "W", "B", "B", "B", "B", "W", "W", "W", "W", "W", "W", "W", "W", "B", "B", "B", "B", "W", "W", "W", "W", "W", "W", "W", "W", "B", "B", "B", "B", "W", "W", "W", "W", "W", "W", "W", "W", "B", "B", "B", "B", "Pb", "Pb", "Pb", "Pb", "Pb", "Pb", "Pb", "Pb", "Pb", "Pb", "Pb", "Pb", "Pb", "Pb", "Pb", "Pb", "Pb", "Pb", "Pb", "Pb", "Pb", "Pb", "Pb", "Pb"], "positions_angstrom": [[4.503, 9.286, 13.296], [4.628, 3.837, 13.368], [0.951, 7.384, 13.319], [1.023, 1.839, 13.337], [1.854, 10.042, 13.373], [1.724, 4.587, 13.298], [3.722, 6.494, 13.319], [3.779, 0.949, 13.338], [2.757, 8.306, 12.109], [2.823, 2.786, 12.294], [0.046, 11.096, 12.322], [-0.018, 5.573, 12.107], [1.828, 6.492, 10.977], [1.834, 0.944, 11.012], [3.73, 10.19, 10.976], [3.7, 4.585, 10.993], [4.602, 7.39, 10.978], [4.611, 1.828, 11.014], [0.923, 9.3, 10.993], [0.951, 3.692, 10.971], [0.005, 0.015, 9.763], [-0.008, 5.54, 9.83], [2.766, 8.339, 9.834], [2.78, 2.758, 9.776], [4.608, 9.269, 8.586], [4.608, 3.718, 8.586], [0.943, 7.384, 8.586], [0.943, 1.833, 8.586], [1.833, 10.159, 8.586], [1.833, 4.608, 8.586], [3.718, 6.494, 8.586], [3.718, 0.943, 8.586], [2.775, 8.326, 7.439], [2.775, 2.775, 7.439], [0.0, 0.0, 7.448], [0.0, 5.551, 7.448], [1.818, 6.512, 6.24], [1.818, 0.961, 6.24], [3.733, 10.14, 6.24], [3.733, 4.589, 6.24], [4.59, 7.369, 6.24], [4.59, 1.819, 6.24], [0.961, 9.283, 6.24], [0.961, 3.732, 6.24], [0.0, 11.101, 5.51], [0.0, 5.55, 5.51], [2.776, 8.326, 5.5], [2.776, 2.775, 5.5], [8.366, 8.026, 15.63], [5.589, 5.848, 15.63], [7.972, 11.695, 15.892], [5.616, 9.614, 15.904], [8.387, 15.347, 15.903], [5.197, 13.278, 15.887], [5.475, 6.086, 18.796], [8.241, 4.287, 19.117], [5.459, 9.763, 19.12], [8.246, 7.935, 18.805], [5.447, 13.519, 19.081], [8.218, 11.622, 19.086], [7.789, 6.134, 22.088], [5.014, 4.284, 22.088], [7.789, 9.835, 22.088], [5.014, 7.985, 22.088], [7.789, 13.536, 22.088], [5.014, 11.685, 22.088], [9.639, 6.134, 24.948], [6.864, 4.284, 24.948], [9.639, 9.835, 24.948], [6.864, 7.985, 24.948], [9.639, 13.536, 24.948], [6.864, 11.685, 24.948]]}, "structure_relaxed_by_DFT": {"cell_angstrom": [[5.551, 0.0, 0.0], [0.0, 11.102, 0.0], [0.0, 0.0, 30.448]], "elements": ["W", "W", "W", "W", "W", "W", "W", "W", "B", "B", "B", "B", "W", "W", "W", "W", "W", "W", "W", "W", "B", "B", "B", "B", "W", "W", "W", "W", "W", "W", "W", "W", "B", "B", "B", "B", "W", "W", "W", "W", "W", "W", "W", "W", "B", "B", "B", "B", "Pb", "Pb", "Pb", "Pb", "Pb", "Pb", "Pb", "Pb", "Pb", "Pb", "Pb", "Pb", "Pb", "Pb", "Pb", "Pb", "Pb", "Pb", "Pb", "Pb", "Pb", "Pb", "Pb", "Pb"], "positions_angstrom": [[4.505, 9.248, 13.251], [4.621, 3.833, 13.362], [0.987, 7.351, 13.279], [0.998, 1.845, 13.335], [1.85, 10.046, 13.361], [1.727, 4.63, 13.252], [3.761, 6.526, 13.278], [3.77, 0.935, 13.336], [2.75, 8.319, 12.074], [2.817, 2.779, 12.3], [0.042, 11.101, 12.308], [-0.026, 5.56, 12.076], [1.825, 6.499, 10.949], [1.829, 0.941, 11.007], [3.744, 10.185, 10.963], [3.698, 4.568, 10.982], [4.601, 7.379, 10.949], [4.606, 1.834, 11.007], [0.923, 9.31, 10.983], [0.967, 3.694, 10.963], [0.007, 0.023, 9.774], [-0.012, 5.531, 9.822], [2.764, 8.347, 9.825], [2.782, 2.752, 9.776], [4.608, 9.269, 8.586], [4.608, 3.718, 8.586], [0.943, 7.384, 8.586], [0.943, 1.833, 8.586], [1.833, 10.159, 8.586], [1.833, 4.608, 8.586], [3.718, 6.494, 8.586], [3.718, 0.943, 8.586], [2.775, 8.326, 7.439], [2.775, 2.775, 7.439], [0.0, 0.0, 7.448], [0.0, 5.551, 7.448], [1.818, 6.512, 6.24], [1.818, 0.961, 6.24], [3.733, 10.14, 6.24], [3.733, 4.589, 6.24], [4.59, 7.369, 6.24], [4.59, 1.819, 6.24], [0.961, 9.283, 6.24], [0.961, 3.732, 6.24], [0.0, 11.101, 5.51], [0.0, 5.55, 5.51], [2.776, 8.326, 5.5], [2.776, 2.775, 5.5], [8.302, 8.084, 15.494], [5.524, 5.78, 15.49], [7.99, 11.671, 15.87], [5.462, 9.876, 15.836], [8.231, 15.078, 15.837], [5.213, 13.29, 15.869], [5.594, 6.1, 18.556], [8.368, 4.363, 19.054], [5.591, 9.68, 19.053], [8.37, 7.913, 18.578], [5.585, 13.537, 19.04], [8.362, 11.617, 19.05], [7.727, 6.118, 21.888], [4.952, 4.268, 21.888], [7.727, 9.819, 21.888], [4.952, 7.968, 21.888], [7.727, 13.519, 21.888], [4.952, 11.669, 21.888], [9.577, 6.118, 24.748], [6.802, 4.268, 24.748], [9.577, 9.819, 24.748], [6.802, 7.968, 24.748], [9.577, 13.519, 24.748], [6.802, 11.669, 24.748]]}, "work_of_adhesion_is_capped": "The calculated work to part is larger than the metal's own work of cohesion, so the work of adhesion is the latter. The work to part is the interface's, and a margin of under about 0.1 J/m² doesn't settle which would break first.", "run_times": ["search of a film's placings with PET-MAD (72 atoms): 97 s on 16 vCPUs (AMD EPYC).", "r²SCAN+rVV10 relaxation of a slab, 5 runs (24 to 72 atoms): 74 to 595 s each on 16 vCPUs (AMD EPYC, Intel Xeon)."]}